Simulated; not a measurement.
{"formula": "Ba3AgUS6", "space_group": "R-3c", "property": "band gap", "method": {"name": "HSE06, without phonons or spin–orbit coupling", "program": "dft", "known_error": "We have no test on such magnets, and in our tests on four magnetic dioxides of actinides HSE06 missed the measured gap by 0.3 eV on average."}, "notes": ["Whether the gap is direct is judged in the zone of the magnetic cell, which is twice as large as the crystal's primitive cell and folds its bands.", "Spin–orbit coupling, which is left out, splits a partly filled f shell, and may change this gap markedly.", "The remaining notes are on the crystal's structure and ground state.", "A partly filled 5f shell has several states in r²SCAN, and a calculation can end in one that is up to 0.1 eV per atom above the lowest, with another gap and another ranking of the magnetic orders.", "The ground state's moments on uranium are the spins alone, without the orbital moments that spin–orbit coupling brings. The real moments on uranium, and their order, may be quite different, or they may vanish.", "r²SCAN puts the filled 5f levels of uranium too high and the empty ones too low, so the real gap may be much wider than r²SCAN's.", "r²SCAN+rVV10 can choose the wrong magnetic order, or give one to a crystal that really has none."], "caution": "The crystal's structure or ground state is in some doubt; see the notes after the results.", "structure": {"cell": {"a": 12.209, "c": 13.889}, "sites": [["Ag", "6a", 0, 0, 0.25], ["Ba", "18e", 0.374, 0, 0.25], ["U", "6b", 0, 0, 0], ["S", "36f", 0.0263, 0.1848, 0.3895]], "relaxed_in": "r²SCAN+rVV10", "starting_structure": "a calculated one from the Materials Project"}, "values": {"band_gap_eV": 2.36, "gap_type": "indirect, but nearly direct", "least_direct_gap_eV": 2.37, "band_gap_with_spin_orbit_eV": null}, "ground_state": {"method": "r²SCAN+rVV10", "program": "dft", "energy_above_hull_meV_per_atom": 0, "band_gap_eV": 1.42, "band_gap_with_spin_orbit_eV": 1.23, "magnetic_order": "antiferromagnetic"}, "notes_on_the_results": {"notes": ["HSE06 with spin–orbit coupling isn't set up here for magnets. The change that the coupling makes in r²SCAN+rVV10 would leave a gap of 2.17 eV, but what it does to this partly filled shell there needn't hold in HSE06.", "The remaining notes are on the crystal's structure and ground state.", "The ground state's band edges weren't searched for again with spin–orbit coupling, so its gap with that may be too wide."]}, "run_times": {"this_property": ["HSE06 single point with band energies, 2 runs (44 atoms, 4 k-points, bands at 6 k-points, spin-polarised): 26 min each on 32 vCPUs (AMD EPYC).", "PBEsol+U single point, 2 runs (44 atoms, 4 k-points, spin-polarised): 82 s to 2.0 min each on 4 vCPUs (AMD EPYC).", "PBEsol+U search for the lowest filling of the orbitals (44 atoms, 4 k-points, spin-polarised, light settings): 1.8 min on 4 vCPUs (AMD EPYC).", "Together these used 28 vCPU-hours."]}}